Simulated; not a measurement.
{"formula": "K2PdS2", "space_group": "Immm", "property": "quasiparticle band gap", "method": {"name": "G₀W₀ from r²SCAN, without phonons or spin–orbit coupling, but for the values that name the coupling", "program": "dft", "known_error": "In our tests on nine compounds of Fe, Co, Ni, Ru or Pt without moments, whose gaps are under 3 eV, G₀W₀ from r²SCAN missed the measured gap by 0.25 eV on average, and was usually too wide."}, "notes": ["For the gap with spin–orbit coupling, each band edge is moved as the coupling moves it in r²SCAN.", "Excitons absorb light below this gap: by some tens of meV in a covalent semiconductor, by up to several tenths of an eV in an oxide, and by 1 to 4 eV where molecular ions or separate groups, such as NO₂⁻ or VO₄³⁻, hold them.", "The DFT code gives the quasiparticle levels, and our own scripts extrapolate them in plane waves and k-points and interpolate them onto a denser mesh of k-points.", "Coordinates of k are in the reciprocal axes of the conventional cell."], "caution": "Some of these results are doubtful; see the notes after them.", "structure": {"cell": {"a": 3.614, "b": 7.143, "c": 9.363}, "sites": [["K", "4i", 0, 0, 0.3085], ["Pd", "2b", 0, 0.5, 0.5], ["S", "4g", 0, 0.2172, 0]], "relaxed_in": "r²SCAN", "starting_structure": "a calculated one from the Materials Project"}, "values": {"band_gap_eV": 2.51, "gap_type": "indirect", "valence_top_at": "zone-boundary point k = (0.5, 0, 0.5)", "conduction_bottom_at": "near k = (0.26, 0.5, 0)", "least_direct_gap_eV": 3.02, "least_direct_gap_at": "near k = (0.22, 0.5, 0)", "numerical_error_eV": 0.06, "quasiparticle_weight_at_valence_top": 0.74, "quasiparticle_weight_at_conduction_bottom": 0.76, "gap_between_the_same_states_in_r²SCAN_eV": 1.31, "gap_between_the_same_states_with_bare_exchange_eV": 8.7, "band_gap_with_spin_orbit_eV": 2.5, "least_direct_gap_with_spin_orbit_eV": 3.02}, "ground_state": {"method": "r²SCAN", "program": "dft", "energy_above_hull_meV_per_atom": 0, "band_gap_eV": 1.3, "magnetic_order": "none"}, "notes_on_the_results": {"notes": ["In r²SCAN the valence-band top is at the zone-boundary point k = (0, 0, 1), where G₀W₀'s band is too near its own top to tell which is higher.", "On 192 k-points, with the screening and the empty bands cut off at 100 eV, G₀W₀'s gap is an unconverged 2.49 eV. Extrapolating the mesh, from 96 and 192 points, changes that by −0.02 eV. Extrapolating the basis, by runs with harder PAW files and cutoffs of up to 260 eV on a coarser mesh, and by a remainder that is fitted to higher cutoffs in small cells, changes it by +0.03 eV. An edge lies between the mesh's points, where the correction is interpolated. The numerical error is about ±0.06 eV, mostly from the basis.", "Spin–orbit coupling changes r²SCAN's gap by under 0.02 eV.", "The remaining notes are on the crystal's structure and ground state.", "Learned potentials relaxed some other structures of this formula and put them higher, and DFT didn't calculate them, so one may still be lower."]}, "run_times": {"this_property": ["G₀W₀@r²SCAN quasiparticle energies with their ground state, 5 runs (5 atoms): from 10 s (12 k-points, 298 bands, 100 eV screening cutoff) to 66 s (12 k-points, 1,175 bands, 260 eV screening cutoff) on 4 vCPUs (Intel Xeon), summing to 2.6 min.", "G₀W₀@r²SCAN quasiparticle energies with their ground state (5 atoms, 192 k-points, 298 bands, 100 eV screening cutoff): 41 s on 16 vCPUs (Intel Xeon).", "r²SCAN single point with band energies, 2 runs (5 atoms, 80 k-points): 6 s (bands at 3 k-points) and 9 s (bands at 37 k-points) on 4 vCPUs (Intel Xeon).", "r²SCAN+SOC single point with band energies (5 atoms, 80 k-points, with a search for the band edges over many further k-points): 11 s on 16 vCPUs (Intel Xeon).", "Together these used 25 vCPU-minutes."]}}